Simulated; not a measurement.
{"formula": "RuHCl5", "space_group": "C2/c", "property": "band gap", "method": {"name": "HSE06, without phonons or spin–orbit coupling", "program": "dft", "known_error": "In our one test on a magnet of a 4d or 5d metal HSE06's gap was about 2 eV wider than the measured one, and in 44 magnetic insulators of 3d metals it missed by 0.7 eV on average."}, "notes": ["Whether the gap is direct is judged in the zone of the magnetic cell, which is twice as large as the crystal's primitive cell and folds its bands.", "The remaining notes are on the crystal's structure and ground state.", "r²SCAN+rVV10 can choose the wrong magnetic order, or give one to a crystal that really has none."], "caution": "The crystal's structure or ground state is in some doubt; see the notes after the results.", "structure": {"cell": {"a": 11.66, "b": 6.439, "c": 8.46, "beta": 112.28}, "sites": [["Ru", "4a", 0, 0, 0], ["H", "4e", 0, 0.3237, 0.25], ["Cl", "4e", 0, 0.8284, 0.25], ["Cl", "8f", 0.0849, 0.3127, 0.4419], ["Cl", "8f", 0.1934, 0.1184, 0.1413]], "relaxed_in": "r²SCAN+rVV10", "starting_structure": "a calculated one from the Alexandria database"}, "values": {"band_gap_eV": 1.91, "gap_type": "indirect, but nearly direct", "least_direct_gap_eV": 1.94}, "ground_state": {"method": "r²SCAN+rVV10", "program": "dft", "energy_above_hull_meV_per_atom": 30, "band_gap_eV": 0.76, "magnetic_order": "antiferromagnetic"}, "notes_on_the_results": {"notes": ["The remaining notes are on the crystal's structure and ground state.", "The ground state leaves out spin–orbit coupling, which is strong on Ru, and can change or remove the moments, and with them the order and any gap."]}, "run_times": {"this_property": ["HSE06 single point with band energies (28 atoms, 12 k-points, bands at 7 k-points, spin-polarised): 74 s on 16 vCPUs (Intel Xeon)."]}}